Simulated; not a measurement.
{"material": "amorphous Al₄₈Ge₄₀Zr₁₂ oxide", "nominal_atomic_percent": {"Al": 17.39, "Ge": 14.49, "O": 63.77, "Zr": 4.35}, "how_its_cells_were_made": "The learned potential PET-MAD-S 1.6 cooled 6 melts of about 101 atoms (starting temperature 3200 to 3600 K) at 70 to 79 K/ps, with its pressure corrected to DFT's, to 45% of their starting temperature, and then to 300 K in a few ps. VASP, in r²SCAN+rVV10 without spin, then relaxed each glass's atoms and volume at 0 K. Springs kept the hot anions from pairing. So fast a quench leaves more disorder than a real glass has, and the composition may really crystallise or unmix.", "cell": "Number 1 of 6. One cell's values scatter about the glass's.", "atoms_in_the_cell": {"Al": 18, "Ge": 15, "O": 65, "Zr": 4}, "structure": {"method": "A learned potential's quench, last relaxed in r²SCAN+rVV10 by our DFT code.", "cubic_cell_side_angstrom": 10.486, "positions_angstrom": {"Al": [[6.77, 8.63, 4.55], [1.91, 2.63, 4.06], [4.48, 2.46, 2.87], [6.16, 5.0, 1.44], [4.59, 6.11, 3.81], [7.74, 4.95, 9.25], [1.92, 8.23, 0.45], [7.63, 2.72, 2.02], [1.43, 10.23, 5.24], [4.57, 4.37, 9.28], [9.45, 9.64, 4.13], [8.13, 2.14, 7.99], [8.69, 0.4, 1.24], [1.09, 0.02, 2.43], [5.63, 0.16, 2.04], [3.69, 4.26, 6.35], [10.13, 0.32, 7.27], [1.63, 8.48, 8.04]], "Ge": [[7.22, 1.46, 4.88], [9.17, 6.47, 4.03], [9.16, 3.64, 5.04], [6.78, 8.29, 1.33], [1.87, 5.48, 8.38], [3.01, 1.58, 0.24], [3.8, 8.53, 5.64], [1.06, 4.97, 5.29], [4.47, 0.64, 5.12], [7.42, 9.15, 7.66], [4.96, 1.49, 7.77], [1.81, 2.37, 7.63], [9.5, 5.25, 1.09], [4.56, 9.51, 9.51], [9.55, 9.08, 9.76]], "O": [[6.26, 9.13, 2.79], [8.23, 2.49, 6.14], [0.22, 9.48, 8.32], [7.39, 5.55, 7.67], [1.79, 1.63, 9.29], [0.22, 8.35, 0.28], [2.35, 5.58, 6.65], [0.21, 3.61, 4.04], [5.3, 9.19, 0.59], [2.13, 8.75, 6.41], [7.26, 8.09, 6.31], [2.09, 3.41, 5.75], [9.97, 1.87, 8.08], [3.7, 2.15, 4.49], [10.13, 4.47, 6.3], [8.52, 3.34, 9.3], [8.18, 9.13, 0.78], [2.08, 6.71, 1.33], [4.5, 7.46, 6.85], [8.32, 8.25, 8.83], [5.83, 1.63, 5.99], [9.2, 2.19, 1.26], [4.21, 0.75, 9.53], [8.2, 5.13, 4.55], [6.35, 2.18, 8.5], [0.24, 6.63, 4.88], [3.95, 0.38, 6.91], [5.89, 3.37, 2.22], [5.81, 9.53, 8.33], [9.98, 6.33, 2.43], [1.29, 1.02, 3.89], [1.46, 1.25, 1.1], [4.47, 5.52, 2.12], [4.73, 4.89, 5.09], [9.49, 0.35, 10.14], [0.74, 9.03, 3.9], [0.52, 4.28, 0.76], [9.75, 10.39, 2.54], [3.65, 3.27, 0.05], [2.8, 3.2, 2.56], [1.07, 6.95, 8.64], [3.14, 10.01, 4.64], [8.01, 4.44, 1.68], [8.21, 0.24, 7.55], [2.1, 5.4, 3.78], [2.93, 8.73, 9.44], [5.67, 1.09, 3.63], [3.48, 7.48, 4.18], [4.16, 1.1, 1.64], [10.13, 10.13, 5.68], [6.05, 6.94, 4.4], [2.19, 9.18, 1.88], [3.63, 2.82, 7.66], [8.93, 5.92, 10.12], [5.35, 9.47, 5.27], [7.05, 1.03, 1.48], [8.5, 8.08, 3.96], [7.79, 10.31, 4.63], [1.15, 3.87, 8.47], [6.08, 4.77, 10.13], [1.36, 0.97, 6.68], [8.09, 2.55, 3.78], [6.82, 6.64, 1.49], [3.15, 5.46, 9.63], [4.83, 4.87, 7.61]], "Zr": [[1.64, 7.37, 3.25], [6.04, 6.17, 6.43], [10.34, 2.37, 10.1], [2.62, 4.75, 1.31]]}}, "density": {"method": "The volume that VASP's r²SCAN+rVV10 gave after the learned potential's quench.", "known_error": "It was 4% from the measured density (root mean square) in 45 oxide glasses and dense films.", "g_per_cm3": 4.29}, "thermal_conductivity": {"method": "Calculated by the harmonic theory of Allen and Feldman, in r²SCAN+rVV10 without spin, by our plane-wave PAW DFT code. That relaxed the cell's atoms again at its volume, to 0.003 eV/Å, and found its force constants by perturbation theory, at 500 eV and Γ. They were interpolated to 4×4×4 wavevectors, with the long-ranged forces of the Born charges. A mode's diffusivity sums its couplings to the others by the heat flux, and we gave that sum's delta function a Gaussian's standard deviation of 1.3 meV, which is four spacings of the lower half of the modes. The modes have Bose–Einstein statistics, and the structure is frozen at every temperature. Anharmonicity, the long free paths of sound waves, any electrons' heat and a film's interfaces are left out.", "known_error": "It usually reads low, and it failed its check on films. For about 55 bulk oxide glasses at room temperature, it gave a median 0.8 of the measured value, and 0.65 to 1.1 for eight in ten. About a quarter of those were measured as diffusivities, which we multiplied by our own heat capacities. For 19 oxide and nitride films the median was 0.8 too, but that range was 0.5 to 1.6, and it predicted the changes between one laboratory's films no better than assuming none. In–Zn and In–Ga–Zn oxides read 0.45 to 0.75, and no oxide of Hf or Zr could be checked. Other temperatures are nearly unchecked, and the cold values can be much lower still, as Si₃N₄'s was at 100 K.", "at_300_k_w_per_m_k": 1.05, "along_x_y_and_z_at_300_k_w_per_m_k": [1.1, 1.06, 0.995], "by_temperature_w_per_m_k": {"100 K": 0.458, "150 K": 0.679, "200 K": 0.844, "250 K": 0.965, "300 K": 1.05, "400 K": 1.17, "500 K": 1.23, "600 K": 1.27}}, "dielectric_response": {"method": "Perturbation theory in r²SCAN+rVV10 by our DFT code, on a shifted 2×2×2 mesh, with the ions' part from the harmonic modes at Γ. One soft mode can dominate that part in a cell.", "known_error": "These weren't themselves checked against measurements. In 356 oxide cells both constants were a median 2% above those of a method in VASP, whose static constant erred by about 25% against measured oxides. That one was 1.6 to 1.8 times too high for five of nine films with much La or Zr, and only 0.4 to 0.6 of the four highest measured constants, those of Nb₂O₅, SrTa₂O₆, LaLuO₃ and a bismuth borate.", "electronic_dielectric_constant": 3.33, "static_dielectric_constant": 11.0, "mean_born_charges_e": {"Al": 2.97, "Ge": 3.57, "O": -1.94, "Zr": 4.7}}, "run_times": ["r²SCAN+rVV10 relaxation, perturbation theory with a field and Allen–Feldman sums in our DFT code (102 atoms): 507 s on 16 vCPUs (AMD EPYC)."]}